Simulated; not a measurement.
{"formula": "Na", "space_group": "Im-3m", "property": "sound speeds, the Debye temperature, and rough estimates of the thermal conductivity", "method": {"name": "Christoffel's equation for sound, starting from the crystal as relaxed in BLYP", "program": "dft", "run_in": "BLYP", "by_quantity": ["Debye temperature, longitudinal speed of sound, transverse speed of sound: BLYP, from the elastic constants"], "in_general": "The elastic constants, from strained cells in the ground state's own method, give the speeds and the Debye temperature. Cahill's model gives the conductivity of a glass, and Slack's formula a rough one for the crystal, with no scattering calculated and the anharmonicity guessed from Poisson's ratio. In our test on 51 measured crystals, with r²SCAN's elastic constants, Slack's was typically off by a factor of 2.6, either way. The ground state's own program gives the stresses. Our own scripts fit the elastic constants to them, and apply the published formulas."}, "structure": {"cell": {"a": 4.206}, "sites": [["Na", "2a", 0, 0, 0]], "relaxed_in": "BLYP", "starting_structure": "a measured one from the Crystallography Open Database"}, "values": {"longitudinal_sound_speed_of_a_polycrystal_in_km/s": 3.19, "shear_sound_speed_of_a_polycrystal_in_km/s": 1.51, "Debye_mean_of_the_sound_speeds_in_km/s": 1.54, "highest_sound_speed_in_any_direction_in_km/s": 3.79, "lowest_sound_speed_in_any_direction_in_km/s": 0.71, "acoustic_impedance_of_a_polycrystal_in_MRayl": 3.3, "Debye_temperature_from_the_elastic_constants_in_K": 138, "least_lattice_thermal_conductivity_at_300_K_by_Cahill's_model_in_W/(m_K)": 0.3, "lattice_thermal_conductivity_at_300_K_by_Slack's_formula_in_W/(m_K)": null}, "notes_on_the_results": {"notes": ["Sound, from the elastic constants by the DFT code's BLYP: in a polycrystal 3.19 km/s lengthwise and 1.51 in shear, from a bulk modulus of 7.3 GPa, a shear modulus of 2.3 GPa and a density of 1.03 g/cm³. Its acoustic impedance is 3.3 MRayl.", "The three waves' speeds in km/s are 2.79, 2.33 and 2.33 along a. Over all directions they range from 0.71 to 3.79.", "Debye temperature: 138 K, from a mean speed of 1.54 km/s, which is over the single crystal's directions and weights the slowest waves most.", "Cahill's model gives 0.30 W/(m K) at 300 K for the conductivity that its lattice would have as a glass, which is roughly the least that it could have.", "In BLYP it is a metal, whose electrons carry and scatter heat, so Slack's estimate is left out."]}, "run_times": {"this_calculation": ["BLYP relaxation in a fixed cell for the elastic constants, 2 runs (1 atom, 22×22×22 k-mesh, 1 step): 10 to 14 s each on 4 vCPUs."]}}